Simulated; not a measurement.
{"formula": "FePCl8", "space_group": "Pbcm", "property": "effective masses", "method": {"name": "r²SCAN+U+rVV10 without spin–orbit coupling or phonons, as the bare bands' conductivity masses, averaged over each edge's carriers at 300 K", "program": "The DFT code and BoltzTraP2 26.3.1"}, "notes": ["A carrier's mass is the harmonic mean over directions.", "The distance to the next band is the least at one k-point, among the states within 0.1 eV of the edge.", "The moments are held in their order, which a real crystal may have lost at 300 K. Another order, even of nearly the same energy, can halve or double a heavy mass.", "Values are capped at 50 mₑ. A heavier mass is only rough, and the interpolation's noise can make it far too light.", "These masses can depend strongly on the U, and with the same U two codes differed by a quarter in one of our tests. Real carriers in such a crystal may hop as small polarons, which are left out.", "Coordinates of k are in the reciprocal axes of the conventional cell.", "The remaining notes are on the crystal's structure and ground state.", "In our tests on five chlorides and bromides, the gap in r²SCAN with a U was up to 1.5 eV too narrow.", "r²SCAN+U+rVV10 can choose the wrong magnetic order, or give one to a crystal that really has none."], "caution": "Some of these results are doubtful; see the notes after them.", "structure": {"cell": {"a": 5.981, "b": 13.582, "c": 13.644}, "sites": [["Fe", "4d", 0.2479, 0.0247, 0.25], ["P", "4c", 0.5453, 0.25, 0], ["Cl", "4d", 0.183, 0.1862, 0.25], ["Cl", "4d", 0.3885, 0.501, 0.25], ["Cl", "8e", 0.114, 0.5405, 0.6142], ["Cl", "8e", 0.2631, 0.7018, 0.1053], ["Cl", "8e", 0.3537, 0.144, 0.5467]], "relaxed_in": "r²SCAN+U+rVV10 (U = 2.5 eV on Fe)", "starting_structure": "a calculated one from the Materials Project"}, "values": {"electron_mass_mₑ": 34, "electron_masses_by_direction_mₑ": {"along a": 15, "along b": "over 50", "along c": "over 50"}, "electron_density_of_states_mass_mₑ": 16, "effective_density_of_conduction_states_at_300_K_per_cm3": 1.7e+21, "conduction_bottom_at": "zone-boundary point k = (0.5, 0, 0)", "distance_to_the_next_conduction_band_of_its_spin_eV": 0.0, "hole_mass_mₑ": 4.7, "hole_masses_by_direction_mₑ": {"along a": 1.6, "along c": "over 50", "along b": "over 50"}, "hole_density_of_states_mass_mₑ": 7.6, "effective_density_of_valence_states_at_300_K_per_cm3": 5.3e+20, "valence_top_at": "Γ", "distance_to_the_next_valence_band_of_its_spin_eV": 0.0}, "ground_state": {"method": "r²SCAN+U+rVV10", "program": "dft", "energy_above_hull_meV_per_atom": 0, "magnetic_order": "antiferromagnetic"}, "notes_on_the_results": {"notes": ["Electrons, whose edge lies at the zone-boundary point k = (0.5, 0, 0): 15.4 mₑ along a, 81 along b and 86 along c, with a harmonic mean of 33.7. Their density-of-states mass, with all bands and valleys, is 16.4 mₑ. At the edge's own wavevector, the next band of its spin lies 0.01 eV higher. Among the states within 0.1 eV of the edge, that vertical distance falls to zero.", "Holes, whose edge lies at Γ: 1.59 mₑ along a, 86 along c and 680 along b, with a harmonic mean of 4.67. Their density-of-states mass, with all bands and valleys, is 7.61 mₑ. At the edge's own wavevector, the next band of its spin lies 0.02 eV lower. Among the states within 0.1 eV of the edge, that vertical distance falls to zero."], "on_the_method": {"known_error": "We have no test on magnets or on crystals of molecules or on bands as narrow as its electrons' and holes', whose masses depend strongly on the functional and the U, and whose real carriers often hop as small polarons."}}, "run_times": {"this_property": ["r²SCAN+U+rVV10 single point with band energies, 8 runs (40 atoms, 32 k-points, spin-polarised): from 63 s (bands at 1 k-point) to 12 min (bands at 160 k-points) on 16 vCPUs (Intel Xeon), summing to 59 min.", "BoltzTraP2, band interpolation and Boltzmann transport (40 atoms, 46 bands, 226 irreducible k-points): 10 s on 4 vCPUs (Intel Xeon).", "Together these used 16 vCPU-hours."]}}